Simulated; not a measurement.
{"formula": "VMoGaC", "space_group": "P-6m2", "property": "optical response and colour of a metal", "method": {"name": "r²SCAN", "program": "dft", "known_error": "In our tests on 21 metals, its reflectance near 633 nm missed the measured one by 4 percentage points in the median, but by 19 to 28 in copper, TiN and AuAl₂, and in an earlier test by 38 in VN."}, "notes": ["The spectrum is that of independent particles, without local fields or spin–orbit coupling. The free electrons' damping isn't calculated, but taken as 0.1 eV. The transitions between bands are smeared by 0.1 eV, and their lifetimes, which would smooth peaks and dips, are left out.", "A reflectance is a flat surface's at normal incidence, and the colour is that of its mirror reflection in daylight. They and ε are means over polarisations. The film is free-standing and has that mean ε, and the sunlight is AM1.5G. The sphere is far smaller than the wavelength, and a value for a range is a mean over photon energy. The dip is the lowest clear local minimum from 390 to 750 nm, and its place is only rough.", "These are the figures of the magnetic order that is given, and can change much with that order. The plasma energy and colour can be far off if the moments are false.", "The lowest plasmon is taken as the first energy at which ε₁ rises through zero with an ε₂ under 2, or under 5 if that zero is sharp. The strongest peak of energy loss can lie far higher. Over 8 eV ε₁ often grazes zero, so the plasmon can be many eV wide, and another zero could have counted. Its energy hasn't been tested against measurement."], "caution": "The crystal's structure or ground state is in some doubt; see the notes after the results.", "values": {"unscreened_plasma_energy_of_free_electrons_eV": 3.95, "least_unscreened_plasma_energy_over_polarisations_eV": 1.54, "polarisation_of_plasmon_and_onset": "across c", "lowest_plasmon_eV": 19.91, "interband_onset_eV": null, "reflectance_percent": {"450 nm": 52, "550 nm": 47, "633 nm": 43, "650 nm": 42}, "permittivity_at_633_nm": {"ε1": 11, "ε2": 15}, "dip_in_reflectance": {"wavelength_nm": 670, "reflectance_percent": 41}, "interband_ε2": {"0.5 eV": 46, "0.75 eV": 45, "1 eV": 39, "1.25 eV": 25, "1.5 eV": 17, "2 eV": 16, "3 eV": 17, "5 eV": 12}, "colour_CIELAB": {"L*": 74, "a*": -1, "b*": -4, "C*": 4}, "sunlight_absorbed_by_an_opaque_piece_percent": 46, "daylight_through_a_10_nm_film_percent": 23, "width_of_hyperbolic_range_eV": 0.01, "absorption_of_a_small_sphere_in_water_um2_per_um3": {"400 to 700 nm": 11, "700 to 1350 nm": 6.2}, "mean_interband_ε2_from_800_to_2500_nm": 34}, "structure": {"cell": {"a": 2.991, "c": 12.908}, "sites": [["V", "2g", 0, 0, 0.3408], ["Mo", "2h", "1/3", "2/3", 0.1654], ["Ga", "1a", 0, 0, 0], ["Ga", "1d", "1/3", "2/3", 0.5], ["C", "2i", "2/3", "1/3", 0.2599]], "relaxed_in": "r²SCAN", "starting_structure": "a calculated one from the Open Quantum Materials Database"}, "ground_state": {"method": "r²SCAN", "program": "dft", "energy_above_hull_meV_per_atom": 34, "magnetic_order": "antiferromagnetic"}, "notes_on_the_results": {"notes": ["The free electrons' plasma energy is 3.95 eV (4.7 across c and 1.5 along c). The plasmon is given for light polarised across c, where the crystal conducts best. That polarisation's ε₁ first rises through zero at 1.73 eV, but with an ε₂ of 11 that is too damped to count as a plasmon. The lowest zero that is sharp, or has little loss, is the plasmon at 19.91 eV.", "Up to 8 eV, the mean ε₂ of the transitions between bands has local peaks of 21 at 2.8 eV and 16 at 5.8 eV. For light polarised across c, the ε₂ of the transitions between bands is already over 1 at 0.3 eV, the lowest energy that is looked at, so no onset is given. A clear window, in which it stays under 1 just above the plasmon, is looked for only where the plasmon lies under 5 eV.", "At 633 nm, by axis, ε is 7.4 + 12i across c and 18 + 22i along c. Depending on the polarisation, it reflects 39% across c and 51% along c, a contrast of 12 points.", "Between 0.5 and 5 eV, a small sphere of it in water absorbs with its most prominent peak at 1.71 eV, where its cross-section for each volume is 12 μm² per μm³ and ε is −0.60 + 11i for the polarisation that absorbs most. By 5 eV that cross-section has risen further, to 38. The sphere's plasmon needs ε₁ near −3.5 and a small ε₂.", "From 1.05 eV to 1.72 eV, ε₁ is negative for one polarisation and positive for another, and that is the widest of several such stretches. But to count as hyperbolic it has to be larger in size than ε₂ in both, and no such range is 0.05 eV wide. Within that stretch it comes nearest at 1.48 eV, where ε is −9.8 + 18i across c and 14 + 17i along c.", "The remaining notes are on the crystal's structure and ground state.", "DFT often gives a metal weak moments that the real one lacks, so this one's may not be real."]}, "run_times": {"this_property": ["r²SCAN single point with independent-particle optics (8 atoms, 1,156 k-points, 99 bands, k·p interpolation between the k-points, spin-polarised): 62 s on 16 vCPUs (AMD EPYC)."]}}